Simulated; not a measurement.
{"formula": "C16H8I2N2O2", "space_group": "P2_1/c", "property": "effective masses", "method": {"name": "r²SCAN+rVV10 without spin–orbit coupling or phonons, as the bare bands' conductivity masses, averaged over each edge's carriers at 300 K", "program": "The DFT code and BoltzTraP2 26.3.1"}, "notes": ["A carrier's mass is the harmonic mean over directions.", "The distance to the next band is the least at one k-point, among the states within 0.1 eV of the edge.", "A density-of-states mass gives the effective density of states at 300 K, and can lie under the conductivity mass where a band isn't parabolic.", "Values are capped at 50 mₑ. A heavier mass is only rough, and the interpolation's noise can make it far too light.", "Coordinates of k are in the reciprocal axes of the conventional cell."], "caution": "The crystal's structure or ground state is in some doubt; see the notes after the results.", "structure": {"cell": {"a": 14.037, "b": 4.307, "c": 11.71, "beta": 96.48}, "sites": [["C", "4e", 0.0404, 0.0856, 0.4961], ["C", "4e", 0.095, 0.0972, 0.3948], ["C", "4e", 0.1643, 0.0909, 0.0414], ["C", "4e", 0.1743, 0.1935, 0.9292], ["C", "4e", 0.2302, 0.6125, 0.5986], ["C", "4e", 0.2514, 0.1001, 0.8727], ["C", "4e", 0.307, 0.7062, 0.5416], ["C", "4e", 0.3175, 0.5995, 0.4307], ["H", "4e", 0.062, 0.1827, 0.1581], ["H", "4e", 0.2218, 0.6949, 0.6843], ["H", "4e", 0.2594, 0.1851, 0.7872], ["H", "4e", 0.3596, 0.6354, 0.084], ["O", "4e", 0.0741, 0.545, 0.8039], ["N", "4e", 0.0843, 0.224, 0.0797], ["I", "4e", 0.4349, 0.7474, 0.8496]], "relaxed_in": "r²SCAN+rVV10", "starting_structure": "a measured one from the Crystallography Open Database"}, "values": {"electron_mass_mₑ": 9.3, "electron_masses_by_direction_mₑ": {"along c": 4.4, "along b": 12, "normal to the bc plane": "over 50"}, "electron_density_of_states_mass_mₑ": 6.4, "effective_density_of_conduction_states_at_300_K_per_cm3": 4.1e+20, "conduction_bottom_at": "zone-boundary point k = (0.5, 0, 0)", "distance_to_the_next_conduction_band_eV": 0.0, "hole_mass_mₑ": 6.6, "hole_masses_by_direction_mₑ": {"along b": 2.6, "at 9° from [10−1]": 17, "at 20° from [101]": "over 50"}, "hole_density_of_states_mass_mₑ": 9.3, "effective_density_of_valence_states_at_300_K_per_cm3": 7.1e+20, "valence_top_at": "zone-boundary point k = (0.5, 0.5, −0.5)", "distance_to_the_next_valence_band_eV": 0.0}, "ground_state": {"method": "r²SCAN+rVV10", "program": "dft", "energy_above_hull_meV_per_atom": 294, "magnetic_order": "none"}, "notes_on_the_results": {"notes": ["Electrons, whose edge lies at the zone-boundary point k = (0.5, 0, 0): 4.39 mₑ along c, 11.6 along b and 110 normal to the bc plane, with a harmonic mean of 9.28. Their density-of-states mass, with all bands and valleys, is 6.44 mₑ. At the edge's own wavevector, the next band lies 0.14 eV higher. Among the states within 0.1 eV of the edge, that vertical distance falls to zero.", "Holes, whose edge lies at the zone-boundary point k = (0.5, 0.5, −0.5): 2.62 mₑ along b, 16.7 at 9° from [10−1] and 66 at 20° from [101], with a harmonic mean of 6.57. Their density-of-states mass, with all bands and valleys, is 9.29 mₑ. Two bands meet at the edge, to within 5 meV.", "The remaining notes are on the crystal's structure and ground state.", "In our tests on crystals of molecules, so narrow a gap in r²SCAN+rVV10 was typically 25 to 40% narrower than HSE06's, which may itself be too narrow."], "on_the_method": {"known_error": "We have no test on crystals of molecules or on bands as narrow as its electrons' and holes', whose masses depend strongly on the functional, and whose real carriers often hop as small polarons."}}, "run_times": {"this_property": ["r²SCAN+rVV10 single point with band energies, 6 runs (60 atoms, 36 k-points): from 8 s (bands at 1 k-point) to 3.3 min (bands at 320 k-points) on 16 vCPUs, summing to 8.6 min.", "BoltzTraP2, band interpolation and Boltzmann transport (60 atoms, 4 bands, 330 irreducible k-points): 3 s on 4 vCPUs (AMD EPYC).", "Together these used 2.3 vCPU-hours."]}}